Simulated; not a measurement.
{"formula": "SrCo3B2", "space_group": "P6/mmm", "property": "plasma frequency and Fermi velocity", "method": {"name": "r²SCAN", "program": "The DFT code and BoltzTraP2 26.3.1", "known_error": "In our tests on 28 metals, its plasma frequencies missed the measured ones by 13% in the median and were mostly too high, most of all in the magnets Fe and FeSn, at 1.7 and 2.6 times the measured."}, "notes": ["BoltzTraP2 interpolated the bands from 612 irreducible k-points. The sums over the Fermi surface are at 300 K, without spin–orbit coupling. The plasma frequency is Drude's, unscreened. All electrons are taken to have one mean free path λ, which isn't calculated. Correlations that make electrons heavier are left out.", "The remaining notes are on the crystal's structure and ground state.", "r²SCAN puts the magnetic metals Cr, Fe and Co too low in energy beside many of their compounds, so one that has been made can seem unstable, most of all where that element is among its competing phases."], "values": {"plasma_frequency_eV": 3.2, "rms_fermi_velocity_1e5_m_per_s": 3.69, "resistivity_times_mean_free_path_1e-16_ohm_m2": 19.3, "lowest_plasma_frequency_eV": 3.03, "highest_plasma_frequency_eV": 3.52, "resistivity_times_mean_free_path_along_best_axis_1e-16_ohm_m2": 16.3, "resistivity_times_mean_free_path_along_worst_axis_1e-16_ohm_m2": 21.2}, "structure": {"cell": {"a": 5.285, "c": 2.758}, "sites": [["Sr", "1a", 0, 0, 0], ["Co", "3g", 0.5, 0, 0.5], ["B", "2c", "1/3", "2/3", 0]], "relaxed_in": "r²SCAN", "starting_structure": "a calculated one from the Alexandria database"}, "ground_state": {"method": "r²SCAN", "program": "dft", "energy_above_hull_meV_per_atom": 188, "magnetic_order": "none"}, "notes_on_the_results": {"notes": ["The plasma frequency is 3.03 eV in the ab plane and 3.52 along c, with a root mean square of 3.20. On their own k-mesh, these sums have 0.32 states per eV and atom at the Fermi level.", "The resistivity times λ is 21.2 × 10⁻¹⁶ Ω m² in the ab plane and 16.3 along c, with a harmonic mean of 19.3."]}, "run_times": {"this_property": ["r²SCAN single point with band energies, 4 runs (6 atoms, 896 k-points): from 16 s (bands at 108 k-points) to 23 s (bands at 320 k-points) on 4 vCPUs (Intel Xeon), summing to 74 s.", "r²SCAN single point with band energies (6 atoms, 896 k-points, bands at 612 k-points): 7 s on 16 vCPUs (Intel Xeon).", "BoltzTraP2, band interpolation and Boltzmann transport, 3 runs (6 atoms): from 3 s (5 bands, 108 irreducible k-points) to 5 s (6 bands, 612 irreducible k-points) on 4 vCPUs (AMD EPYC), summing to 12 s.", "Together these used 7.6 vCPU-minutes."]}}